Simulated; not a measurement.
{"formula": "SrIn2Sn3", "space_group": "C2/c", "property": "plasma frequency and Fermi velocity", "method": {"name": "r²SCAN", "program": "The DFT code and BoltzTraP2 26.3.1", "known_error": "In our tests on 28 metals, its plasma frequencies missed the measured ones by 13% in the median and were mostly too high, most of all in the magnets Fe and FeSn, at 1.7 and 2.6 times the measured."}, "notes": ["The sums over the Fermi surface are at 300 K, without spin–orbit coupling. The plasma frequency is Drude's, unscreened. All electrons are taken to have one mean free path λ, which isn't calculated. Correlations that make electrons heavier are left out.", "The remaining notes are on the crystal's structure and ground state.", "r²SCAN puts grey tin, the reference for Sn, about 0.1 eV per atom too far below white tin, the metal (against the real difference in Mehl et al., arXiv:2010.07168). So a metal's formation energy can be about 0.1 eV too high for each Sn atom, as our fit to measured intermetallics also finds, with a wide scatter. That changes its energy above the hull only where elemental Sn is a competing phase."], "caution": "Some of these results are doubtful; see the notes after them.", "values": {"plasma_frequency_eV": 4.54, "rms_fermi_velocity_1e5_m_per_s": 6.67, "resistivity_times_mean_free_path_1e-16_ohm_m2": 17.1, "lowest_plasma_frequency_eV": 3.85, "highest_plasma_frequency_eV": 4.88, "resistivity_times_mean_free_path_along_best_axis_1e-16_ohm_m2": 14.4, "resistivity_times_mean_free_path_along_worst_axis_1e-16_ohm_m2": 23.5}, "structure": {"cell": {"a": 7.147, "b": 10.571, "c": 9.044, "beta": 89.74}, "sites": [["Sr", "4e", 0, 0.1358, 0.25], ["In", "8f", 0.1526, 0.1594, 0.8877], ["Sn", "4e", 0, 0.5729, 0.25], ["Sn", "8f", 0.2192, 0.3943, 0.4418]], "relaxed_in": "r²SCAN", "starting_structure": "a calculated one from the Alexandria database"}, "ground_state": {"method": "r²SCAN", "program": "dft", "energy_above_hull_meV_per_atom": 101, "magnetic_order": "none"}, "notes_on_the_results": {"notes": ["The plasma frequency is 4.88 eV along b, 4.81 at 15° from the normal to the ab plane and 3.85 at 15° from a, with a root mean square of 4.54. On their own k-mesh, these sums have 0.51 states per eV and atom at the Fermi level.", "The resistivity times λ is 14.4 × 10⁻¹⁶ Ω m² along b, 15.9 at 16° from the normal to the ab plane and 23.5 at 16° from a, with a harmonic mean of 17.1.", "A check of the slopes at some points suggests that the interpolation makes the plasma frequency about 4% too low.", "The remaining notes are on the crystal's structure and ground state.", "The crystal's relaxation moved far from the starting structure."]}, "run_times": {"this_property": ["r²SCAN single point with band energies, 16 runs (12 atoms, 144 k-points): from 15 s (bands at 69 k-points) to 1.9 min (bands at 2,002 k-points) on 16 vCPUs (AMD EPYC), summing to 18 min.", "BoltzTraP2, band interpolation and Boltzmann transport, 4 runs (12 atoms): from 3 s (7 bands, 69 irreducible k-points) to 11 s (7 bands, 1,259 irreducible k-points) on 4 vCPUs (AMD EPYC), summing to 27 s.", "BoltzTraP2, band interpolation and Boltzmann transport, 2 runs (12 atoms, 7 bands): 30 s (3,601 irreducible k-points) and 5.3 min (10,009 irreducible k-points) on 32 vCPUs (AMD EPYC).", "Together these used 7.9 vCPU-hours."]}}